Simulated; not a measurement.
{"formula": "NbSbO4", "space_group": "Pnna", "property": "the electronic and static permittivities, Born charges and optical vibrations at Γ", "method": {"name": "the dielectric response, starting from the crystal as relaxed in B3LYP", "program": "our DFT code", "run_in": "B3LYP", "by_quantity": ["birefringence: B3LYP, of the electrons alone, at long wavelengths; in size", "refractive index: B3LYP, of the electrons alone, at long wavelengths"], "in_general": "Perturbation theory gives the electronic permittivity and, except in most magnets, the Born charges. Where it can't take the ground state's functional, another stands in. Harmonic vibrations give the ions' part. Against measurements, r²SCAN's electronic permittivity was typically 5% off (HSE06's 2%), at worst 31% high or 66% low, and the top frequency 3%. Across 120 crystals, r²SCAN's static permittivity was typically 4% off below 20, and 21% above. Our DFT code gives the electrons' response and force constants. A repeat uses VASP. Our own scripts take slopes where runs give only forces or Berry phases, impose symmetry and sum rules, find the modes, and apply Gonze and Lee's formulas.", "caveats": ["Our DFT code calculated the response to a field and the vibrations at Γ by perturbation theory in B3LYP, for the relaxed crystal. The force constants come from a coarser k-mesh than usual, and are corrected by the change that r²SCAN shows between the two. The field's k-mesh was a little too coarse. So the response is corrected by two thirds of the change that r²SCAN shows from that mesh to a converged one, since HSE06's electronic permittivity changed by about that share in our tests.", "Those differ slightly, which adds to the error of any difference between the runs, and can by itself fail a check."]}, "caution": "Some of these results are doubtful; see the notes after them.", "structure": {"cell": {"a": 5.664, "b": 11.989, "c": 5.069}, "sites": [["Nb", "4d", 0.1375, 0.25, 0.25], ["Sb", "4c", 0.25, 0, 0.6841], ["O", "8e", 0.0809, 0.0945, 0.4123], ["O", "8e", 0.1556, 0.7024, 0.5046]], "relaxed_in": "B3LYP", "starting_structure": "a measured one from the Crystallography Open Database"}, "values": {"electronic_permittivity": 4.91, "static_permittivity": null, "refractive_index": 2.215, "birefringence": 0.065, "lowest_optical_vibration_at_Γ_in_cm⁻¹": 17, "highest_vibration_at_Γ_without_the_longitudinal_shift_in_cm⁻¹": 921, "highest_vibration_at_Γ_with_the_longitudinal_shift_in_cm⁻¹": 921}, "notes_on_the_results": {"notes": ["Our DFT code calculated the response to a field and the vibrations at Γ by perturbation theory in B3LYP, for the relaxed crystal. The force constants come from a coarser k-mesh than usual, and are corrected by the change that r²SCAN shows between the two. The field's k-mesh was a little too coarse. So the response is corrected by two thirds of the change that r²SCAN shows from that mesh to a converged one, since HSE06's electronic permittivity changed by about that share in our tests. Uncorrected, its mean is 4.79.", "Electronic permittivity ε∞, with the ions held: 5.08 along a, 4.79 along b and 4.85 along c, with a mean of 4.91. Well below the gap and above the vibrations, the mean gives a refractive index of 2.215, and the birefringence is 0.065.", "Born charges in e, as means over directions: Nb +7.21 (principal values +6.57, +6.98 and +8.07), Sb +4.01 (principal values +3.25, +3.96 and +4.84), O1 −2.71 (principal values −4.22, −2.98 and −0.94), O2 −2.90 (principal values −5.68, −1.81 and −1.21).", "The static permittivity is too unsure to count as a result. A polar vibration, at 17 cm⁻¹, is too near zero to tell whether the crystal would distort, since for such a vibration a real frequency under 22 cm⁻¹ can't be told from an imaginary one. As calculated, the static permittivity would be 25.6 along a, 601 along b and 26.2 along c, with a mean of 218. The polar vibrations' mean frequency, weighted by what each adds and taken over inverse squares, is only roughly 18 cm⁻¹.", "Optical vibrations at Γ, without the longitudinal shift, run from 17 to 921 cm⁻¹, and number 69. The lowest one's kinetic energy is 74% Sb and 21% O, and the highest one's 97% O. With the field that a long polar wave brings, the polar vibrations reach 822 cm⁻¹ at most, so the highest frequency is still the 921 of one that isn't polar."], "on_the_method": {"caveats": ["The static permittivity is too unsure to count as a result. A polar vibration, at 17 cm⁻¹, is too near zero to tell whether the crystal would distort, since for such a vibration a real frequency under 22 cm⁻¹ can't be told from an imaginary one."]}}, "run_times": {"this_calculation": ["Our DFT code, B3LYP DFPT Γ-point phonons with their ground state (24 atoms, 18 k-points): 33 min on 32 vCPUs (Intel Xeon).", "Our DFT code, r²SCAN DFPT Γ-point phonons with their ground state, 2 runs (24 atoms): 58 s (18 k-points) and 65 s (24 k-points) on 16 vCPUs.", "Our DFT code, B3LYP single point (24 atoms, 8 k-points): 46 s on 16 vCPUs (Intel Xeon).", "Our DFT code, B3LYP DFPT permittivity and Born charges with their ground state (24 atoms, 8 k-points): 6.4 min on 16 vCPUs (Intel Xeon).", "Our DFT code, r²SCAN DFPT permittivity and Born charges with their ground state (24 atoms, 8 k-points): 38 s on 16 vCPUs (AMD EPYC).", "Our DFT code, r²SCAN DFPT permittivity and Born charges with their ground state (24 atoms, 24 k-points, 24-point k-mesh for the density and further k-points of its own for the field's response): 32 s on 16 vCPUs (Intel Xeon).", "Together these used 20 vCPU-hours."]}}